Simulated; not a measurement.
{"formula": "Li2Mn(SO4)2", "space_group": "P2_1/c", "property": "band gap and magnetic moments under pressure", "method": {"name": "r²SCAN+U (U = 1.7 eV on Mn), from cells of slightly less and more volume with the shape and atoms relaxed, at 0 K", "program": "dft", "known_error": "In our tests of r²SCAN on nine mostly stiff crystals without moments, the gap's dE/d ln V was on average 1.0 eV from the measured one and its dE/dP 7 meV per GPa, though a soft crystal's error per GPa can be many times that, and those tests say nothing of a magnet's slopes."}, "notes": ["The remaining notes are on the crystal's structure and ground state.", "In our tests on oxides of divalent Mn or Ni, the gap in r²SCAN with a U was mostly too narrow, by up to 1.8 eV.", "r²SCAN+U can choose the wrong magnetic order, or give one to a crystal that really has none."], "caution": "Some of these results are doubtful; see the notes after them.", "structure": {"cell": {"a": 4.991, "b": 8.321, "c": 8.852, "beta": 121.07}, "sites": [["Li", "4e", 0.0181, 0.1305, 0.6047], ["Mn", "2a", 0, 0, 0], ["S", "4e", 0.3315, 0.6976, 0.2984], ["O", "4e", 0.1768, 0.5857, 0.1494], ["O", "4e", 0.1914, 0.6392, 0.7456], ["O", "4e", 0.2886, 0.6467, 0.4449], ["O", "4e", 0.3295, 0.2037, 0.1372]], "relaxed_in": "r²SCAN+U (U = 1.7 eV on Mn)", "starting_structure": "a calculated one from the Materials Project"}, "values": {"gap_slope_with_pressure_meV_per_GPa": -8.7, "gap_slope_with_log_volume_eV": 0.41, "least_direct_gap_slope_with_log_volume_eV": -0.04, "log_moment_slope_with_log_volume": 0.01, "hydrostatic_bulk_modulus_GPa": 47.8}, "ground_state": {"method": "r²SCAN+U", "program": "dft", "energy_above_hull_meV_per_atom": 0, "band_gap_eV": 5.25, "magnetic_order": "antiferromagnetic"}, "notes_on_the_results": {"notes": ["With 2% less and more volume (steps of 0.02 in ln V), and the shape and atoms relaxed, in the same magnetic order, the pressure changes by +1.00 and −0.91 GPa, which is a bulk modulus of 47.8 GPa. Each 1% of volume changes a by 0.26%, b by 0.25% and c by 0.43%, and the angles too.", "The r²SCAN+U gap changes by −8 meV when squeezed and by +8 meV when stretched, so dE/d ln V is 0.41 eV and dE/dP is −8.7 meV per GPa.", "The least direct gap changes by 0 meV when squeezed and by −1 meV when stretched, so its dE/d ln V is −0.04 eV and its dE/dP is 0.9 meV per GPa.", "The integral of the spin density's size, which is 0.38 μB per atom, changes by −0.02% when squeezed and by +0.02% when stretched, so d ln m/d ln V is 0.01.", "A slope of under 1 eV in the volume is within the method's error, so even its sign is unsure."]}, "run_times": {"this_property": ["r²SCAN+U relaxation in a fixed cell, 7 runs (26 atoms, 144 k-points, spin-polarised): from 52 s (2 steps) to 1.8 min (6 steps) on 16 vCPUs (AMD EPYC), summing to 9.7 min.", "r²SCAN+U single point with band energies, 3 runs (26 atoms, 144 k-points, bands at 74 k-points, spin-polarised): 35 to 38 s each on 16 vCPUs (AMD EPYC), summing to 1.9 min.", "Together these used 3.1 vCPU-hours."]}}